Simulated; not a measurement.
{"formula": "Pr3NbO4Cl6", "space_group": "P6_3/m", "property": "surface energy and band edges", "of": {"face": "(2 1 -3 0)", "termination": "Cl, with Cl at 0.16 Å, Cl at 0.96 Å, Cl (out of NbOCl) at 1.10 Å, Pr (out of PrO) at 2.08 Å, 2 Pr at 2.27 Å, O (out of PrO) at 2.86 Å, O at 2.98 Å, Cl at 3.26 Å, O at 3.38 Å, Cl at 3.57 Å, NbO (out of NbOCl) at 3.86 Å, Cl at 4.20 Å, Cl at 4.36 Å and Cl at 5.16 Å beneath it as cut"}, "method": {"name": "r²SCAN on a slab", "program": "our DFT code"}, "notes": ["The cut isn't flat, but goes round some atoms.", "The cut breaks 13.3 Pr–Cl (3.02 to 3.27 Å) bonds per nm², for the two new faces together.", "The slab is bare and stoichiometric. A learned potential (PET-OMat) chose its cut and starting positions, from which r²SCAN relaxed it, with its middle held.", "The remaining notes are on the crystal's structure and ground state.", "Pr is calculated as trivalent, with its 4f electrons held in the core, so their moment and levels are left out. Its PAW file is pslibrary's, regenerated with an added f projector that was set by agreement with VASP.", "Pr's filled 4f level can really lie above the anions' bands, and narrow the gap greatly.", "The gap in r²SCAN is usually too narrow, unless a real 4f level lies inside it."], "caution": "Some of these results are doubtful; see the notes after them.", "values": {"surface_energy_J_per_m2": null, "ionisation_energy_eV": null, "electron_affinity_eV": null}, "structure": {"cell": {"a": 12.829, "c": 3.978}, "sites": [["Pr", "6h", 0.3966, 0.115, 0.25], ["Nb", "2c", "1/3", "2/3", 0.25], ["O", "2d", "2/3", "1/3", 0.25], ["O", "6h", 0.2012, 0.6925, 0.25], ["Cl", "6h", 0.1018, 0.2479, 0.25], ["Cl", "6h", 0.4445, 0.3734, 0.25]], "relaxed_in": "r²SCAN", "starting_structure": "a calculated one from the Materials Project", "slab": {"atoms": 84, "thickness_A": 12.6, "surface_cell": {"a": 3.98, "b": 33.94, "gamma": 90.0}}}, "ground_state": {"method": "r²SCAN", "program": "our DFT code", "energy_above_hull_meV_per_atom": 9, "magnetic_order_without_4f_moments": "none"}, "notes_on_the_results": {"notes": ["More than 3.5 Å below the face, neighbouring atoms move 0.5 Å against each other as the slab relaxes, so it may no longer be a piece of this crystal. So its figures are unreliable, and none is given as a value."], "on_the_method": {"known_error": "None applies, since it gives no value."}}, "run_times": {"this_property": ["The learned potential PET-OMat, first guess at the structure, which DFT may not use (28 atoms): 10 s on 4 vCPUs (AMD EPYC).", "The learned potential PET-OMat, screening and relaxations of candidate slabs, 4 runs: from 2.9 min (at most 128 atoms, 1 face) to 11 min (at most 128 atoms, 9 faces) on 16 vCPUs (AMD EPYC), summing to 25 min.", "Our DFT code, r²SCAN relaxation in a fixed cell, 5 runs (cell with vacuum): from 24 s (56 atoms, 10 k-points, 8 steps) to 47 s (84 atoms, 5 k-points, 6 steps) on 16 vCPUs, summing to 2.9 min.", "Our DFT code, r²SCAN single point, 6 runs (cell with vacuum): from 11 s (28 atoms, 12 k-points) to 41 s (84 atoms, 6 k-points) on 16 vCPUs (AMD EPYC), summing to 2.4 min.", "Our DFT code, r²SCAN single point, 4 runs (28 atoms): from 17 s (4 k-points, cell with vacuum) to 26 s (36 k-points) on 4 vCPUs (AMD EPYC), summing to 89 s.", "Our DFT code, r²SCAN single point with band energies, 2 runs (cell with vacuum): 44 s (56 atoms, 12 k-points, bands at 21 k-points) and 47 s (84 atoms, 6 k-points, bands at 15 k-points) on 16 vCPUs (AMD EPYC).", "Our DFT code, r²SCAN single point with band energies, 2 runs (28 atoms, bands at 1 k-point): 12 s (20 k-points) and 16 s (24 k-points) on 4 vCPUs (AMD EPYC).", "Our DFT code, HSE06 single point with band energies (28 atoms, 20 k-points, bands at 2 k-points): 2.3 min on 16 vCPUs (AMD EPYC).", "Our DFT code, HSE06 single point, 2 runs (4 k-points, cell with vacuum): 4.0 min (28 atoms) and 27 min (56 atoms) on 16 vCPUs (AMD EPYC).", "Together these used 17 vCPU-hours.", "These runs were for 3 cuts of its faces together."]}}